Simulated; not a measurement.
{"material": "Sr₀.₅Pb₀.₅TiO₃/SrTiO₃ on NaTaO₃(001)", "family": "junctions of perovskite oxides", "design": {"substrate": "NaTaO3", "face": "001", "first": "Sr0.5Pb0.5TiO3", "second": "SrTiO3"}, "junction": "Sr₀.₅Pb₀.₅TiO₃/SrTiO₃ on NaTaO₃(001)", "structure": "perovskite", "substrate": "NaTaO₃", "face": "(001)", "method": {"program": "dft", "version": "0.2.0 for most permittivities and relaxations of superlattices", "settings": "PAW at 520 eV. Each layer is relaxed in r²SCAN as a strained bulk crystal. Its band edges are those of a dielectric-dependent hybrid, which is PBE0 with its share of exact exchange set once to the inverse of the layer's electronic permittivity in r²SCAN. r²SCAN adds the shifts from a finer k-mesh and from spin–orbit coupling. The potentials at the atoms of an r²SCAN superlattice line up the two layers, whose middles are held while the interfaces relax, and the barriers are the mean of its two interfaces'."}, "check_against_measurements": {"summary": "The barrier for holes was compared with five measured junctions (Schafranek et al., 2011; Treske et al., 2015; Baniecki et al., 2017; Kim et al., 2019; Hoffmann et al., 2026), which are too few for a verdict. Two of the five are photoemission values that their authors think 0.3 and 0.4 eV too small, and two more junctions were left out since laboratories disagree. Its mean error was 0.58 eV in a value, more than the measured values' mean size of 0.34 eV, and 0.43 eV in a change between two junctions, which beats predicting no change (0.73 eV) only through one of the five. Two barriers calculated as 1.1 eV were measured as 0.16 and 0.30 eV, and one calculated as −0.54 eV as 0.15 eV. HSE06, which hadn't been chosen beforehand, did better on the same five, with 0.37 eV in a value and 0.16 eV in a change. The barrier for electrons did worse than predicting no change, with a mean error of 1.2 eV on six junctions, whose values were derived from valence offsets and gaps, or from tunnelling fits that their authors call underestimates (Kim et al., 2017 and 2019; Cho et al., 2021). Alloys and the gaps are unchecked.", "properties": {"barrier for holes": {"bar": "missed, with too few cases, an error in a change of 0.43 eV, against a bar of 0.35 and 0.73 for predicting no change, and an error in a value of 0.58 eV, against a bar of 0.17", "least_change_taken_as_resolved": "0.75 eV"}}, "failed": {"barrier for electrons": "an error in a change of 0.83 eV, against a bar of 0.13 and 0.27 for predicting no change"}}, "warnings": "An alloy is one small ordered cell, the interfaces are undoped, and the atoms don't vibrate. Whether a layer could be grown, or would relax its strain, separate or take another structure, is untested. Each bulk layer keeps a centre of inversion, so a ferroelectric is calculated unpolarised. The superlattice's free planes can polarise. In five junctions with a titanate, barring their moves in the plane changed the r²SCAN line-up by up to 0.05 eV. Relaxed in the DFT code's r²SCAN, eleven alloys' lattice constants lay from 0.1% below to 0.8% above the interpolated ones, so an alloy's strains can be out by that much. Two B cations in equal amounts are in rock-salt order, whose gap may be far from a random alloy's. The layers share an AO plane at one interface and a BO₂ plane at the other, and the barriers are the mean of the two. Those planes leave no charge even where the cations' valences differ, so any electron gas is left out.", "definitions": "The barrier for electrons is the second layer's conduction edge less the first's, and that for holes is the first's valence edge less the second's. Of the four methods, the last is the result, and the only one that the check against measurements speaks of. The substrate only sets the lattice in the plane. Strain is positive under tension, against a lattice that in an alloy is interpolated linearly between calculated ones.", "barriers_from_the_first_layer_into_the_second_eV": {"r²SCAN": {"electrons": -0.022, "holes": 0.647}, "HSE06": {"electrons": -0.04, "holes": 0.943}, "dielectric-dependent hybrid": {"electrons": 0.04, "holes": 0.96}, "that hybrid with spin–orbit coupling": {"electrons": 0.055, "holes": 0.965}}, "calculated_alignment": "between straddling and staggered, as one barrier is under 0.1 eV", "layers": [{"material": "Sr₀.₅Pb₀.₅TiO₃", "is_an_ordered_model_of_an_alloy": true, "strains_along_the_cell_vectors_in_the_plane_percent": [-0.97, -0.97], "principal_strains_in_the_plane_percent": [-0.97, -0.97], "strain_along_the_growth_percent": 0.96, "mean_bonds_A": {"Ti–O": 1.958}, "mean_B_O_B_angles_degrees": {"in the plane": 170.3, "across the plane": 179.8}, "electronic_permittivity_r2scan": 6.54, "share_of_exact_exchange": 0.153, "orbitals_of_the_edges_r2scan": {"valence": {"O 2p": 0.727, "Pb 6s": 0.271}, "conduction": {"O 2p": 0.007, "Ti 3d": 0.992}}, "gap_eV": {"r²SCAN": 1.725, "HSE06": 2.527, "dielectric-dependent hybrid": 2.503, "that hybrid with spin–orbit coupling": 2.468}, "structure_before_relaxing_A": {"symbols": ["O", "O", "O", "O", "O", "O", "O", "O", "O", "O", "O", "O", "Ti", "Ti", "Ti", "Ti", "Sr", "Pb", "Sr", "Pb"], "cell": [[5.49, 0.0, 0.0], [0.0, 5.49, 0.0], [0.0, 0.0, 7.886178]], "positions": [[1.23525, 1.50975, -0.197165], [3.98025, 1.23525, 0.197165], [1.50975, 4.25475, -0.197165], [4.25475, 3.98025, 0.197165], [0.274486, 0.0, 1.971545], [2.470514, 2.745, 1.971545], [1.50975, 1.23525, 4.140254], [4.25475, 1.50975, 3.745925], [1.23525, 3.98025, 4.140254], [3.98025, 4.25475, 3.745925], [-0.274486, 0.0, 5.914634], [3.019486, 2.745, 5.914634], [0.0, 0.0, 0.0], [2.745, 2.745, 0.0], [0.0, 0.0, 3.943089], [2.745, 2.745, 3.943089], [2.745, 0.0, 1.971545], [0.0, 2.745, 1.971545], [2.745, 0.0, 5.914634], [0.0, 2.745, 5.914634]]}, "structure_after_relaxing_A": {"symbols": ["O", "O", "O", "O", "O", "O", "O", "O", "O", "O", "O", "O", "Ti", "Ti", "Ti", "Ti", "Sr", "Pb", "Sr", "Pb"], "cell": [[5.49, 0.0, 0.0], [0.0, 5.49, 0.0], [0.0, -0.0009, 7.915248]], "positions": [[1.27034, 1.473784, 7.912689], [3.986605, 1.241592, 0.002213], [1.503395, 4.247508, 7.913035], [4.21966, 4.015316, 0.002559], [0.003117, -0.000225, 1.978812], [2.740914, 2.744775, 1.978812], [1.503395, 1.241142, 3.959837], [4.21966, 1.474234, 3.955065], [1.27034, 4.014866, 3.960183], [3.986605, 4.247958, 3.955411], [5.486883, -0.000675, 5.936436], [2.749086, 2.744325, 5.936436], [0.0, 0.0, 0.0], [2.745, 2.745, -0.0], [0.0, -0.00045, 3.957624], [2.745, 2.74455, 3.957624], [2.744922, -0.000225, 1.978812], [0.000635, 2.744775, 1.978812], [2.745078, -0.000675, 5.936436], [-0.000635, 2.744325, 5.936436]]}}, {"material": "SrTiO₃", "is_an_ordered_model_of_an_alloy": false, "strains_along_the_cell_vectors_in_the_plane_percent": [-0.62, -0.62], "principal_strains_in_the_plane_percent": [-0.62, -0.62], "strain_along_the_growth_percent": 0.56, "mean_bonds_A": {"Ti–O": 1.953}, "mean_B_O_B_angles_degrees": {"in the plane": 170.6, "across the plane": 179.9}, "electronic_permittivity_r2scan": 5.64, "share_of_exact_exchange": 0.177, "orbitals_of_the_edges_r2scan": {"valence": {"O 2p": 0.992, "Ti 3d": 0.008}, "conduction": {"O 2p": 0.009, "Ti 3d": 0.991}}, "gap_eV": {"r²SCAN": 2.35, "HSE06": 3.43, "dielectric-dependent hybrid": 3.504, "that hybrid with spin–orbit coupling": 3.488}, "structure_before_relaxing_A": {"symbols": ["O", "O", "O", "O", "O", "O", "O", "O", "O", "O", "O", "O", "Ti", "Ti", "Ti", "Ti", "Sr", "Sr", "Sr", "Sr"], "cell": [[5.49, 0.0, 0.0], [0.0, 5.49, 0.0], [0.0, 0.0, 7.840992]], "positions": [[1.23525, 1.50975, -0.196028], [3.98025, 1.23525, 0.196028], [1.50975, 4.25475, -0.196028], [4.25475, 3.98025, 0.196028], [0.274496, 0.0, 1.960248], [2.470504, 2.745, 1.960248], [1.50975, 1.23525, 4.116524], [4.25475, 1.50975, 3.724468], [1.23525, 3.98025, 4.116524], [3.98025, 4.25475, 3.724468], [-0.274496, 0.0, 5.880744], [3.019496, 2.745, 5.880744], [0.0, 0.0, 0.0], [2.745, 2.745, 0.0], [0.0, 0.0, 3.920496], [2.745, 2.745, 3.920496], [2.745, 0.0, 1.960248], [0.0, 2.745, 1.960248], [2.745, 0.0, 5.880744], [0.0, 2.745, 5.880744]]}, "structure_after_relaxing_A": {"symbols": ["O", "O", "O", "O", "O", "O", "O", "O", "O", "O", "O", "O", "Ti", "Ti", "Ti", "Ti", "Sr", "Sr", "Sr", "Sr"], "cell": [[5.49, 0.0, 0.0], [0.0, 5.49, 0.0], [0.0, -0.000489, 7.855512]], "positions": [[1.259655, 1.484862, 7.853951], [4.004655, 1.259649, 0.001561], [1.485345, 4.229862, 7.853951], [4.230345, 4.004649, 0.001561], [0.002212, -0.000122, 1.963878], [2.742788, 2.744878, 1.963878], [1.485345, 1.259405, 3.929317], [4.230345, 1.485107, 3.926195], [1.259655, 4.004405, 3.929317], [4.004655, 4.230107, 3.926195], [5.487788, -0.000366, 5.891634], [2.747212, 2.744634, 5.891634], [0.0, 0.0, -0.0], [2.745, 2.745, -0.0], [0.0, -0.000244, 3.927756], [2.745, 2.744756, 3.927756], [2.744827, -0.000122, 1.963878], [0.000173, 2.744878, 1.963878], [2.745173, -0.000366, 5.891634], [-0.000173, 2.744634, 5.891634]]}}], "superlattice": {"thicknesses_A": {"Sr₀.₅Pb₀.₅TiO₃": 21.8, "SrTiO₃": 25.5}, "atoms_held": [1, 3, 6, 8, 11, 14, 17, 20, 23, 26, 29, 31, 34, 36, 39, 42, 45, 48, 51, 53, 56, 59, 63, 66, 70, 73, 76, 79, 82, 85, 89, 92, 95, 98, 102, 105, 108, 111, 115, 118], "structure_before_relaxing_A": {"symbols": ["O", "O", "O", "O", "O", "O", "O", "O", "O", "O", "O", "O", "O", "O", "O", "O", "O", "O", "O", "O", "O", "O", "O", "O", "O", "O", "O", "O", "O", "O", "O", "O", "O", "Ti", "Ti", "Ti", "Ti", "Ti", "Ti", "Ti", "Ti", "Ti", "Ti", "Ti", "Sr", "Sr", "Sr", "Pb", "Pb", "Pb", "Sr", "Sr", "Pb", "Pb", "Pb", "O", "O", "O", "O", "O", "O", "O", "O", "O", "O", "O", "O", "O", "O", "O", "O", "O", "O", "O", "O", "O", "O", "O", "O", "O", "O", "O", "O", "O", "O", "O", "O", "O", "O", "O", "O", "O", "O", "O", "Ti", "Ti", "Ti", "Ti", "Ti", "Ti", "Ti", "Ti", "Ti", "Ti", "Ti", "Ti", "Ti", "Sr", "Sr", "Sr", "Sr", "Sr", "Sr", "Sr", "Sr", "Sr", "Sr", "Sr", "Sr", "Sr"], "cell": [[5.49, 0.0, 0.0], [0.0, 5.49, 0.0], [0.0, -0.004064, 47.297346]], "positions": [[1.27034, 1.47062, 47.294787], [1.27034, 1.473784, 7.912689], [1.27034, 1.472884, 15.827937], [3.986605, 1.240692, 7.917461], [3.986605, 1.239792, 15.832709], [1.503395, 4.244344, 47.295133], [1.503395, 4.247508, 7.913035], [1.503395, 4.246608, 15.828283], [4.21966, 4.014416, 7.917807], [4.21966, 4.013516, 15.833055], [0.003117, 5.489775, 1.978812], [0.003117, 5.488875, 9.89406], [0.003117, 5.487975, 17.809308], [2.740914, 2.744775, 1.978812], [2.740914, 2.743875, 9.89406], [2.740914, 2.742975, 17.809308], [1.503395, 1.241142, 3.959837], [1.503395, 1.240242, 11.875085], [1.503395, 1.239342, 19.790333], [4.21966, 1.474234, 3.955065], [4.21966, 1.473334, 11.870313], [4.21966, 1.472434, 19.785561], [1.27034, 4.014866, 3.960183], [1.27034, 4.013966, 11.875431], [1.27034, 4.013066, 19.790679], [3.986605, 4.247958, 3.955411], [3.986605, 4.247058, 11.870659], [3.986605, 4.246158, 19.785907], [5.486883, 5.489325, 5.936436], [5.486883, 5.488425, 13.851684], [2.749086, 2.744325, 5.936436], [2.749086, 2.743425, 13.851684], [2.749086, 2.742525, 21.766932], [0.0, 0.0, 0.0], [0.0, 5.4891, 7.915248], [0.0, 5.4882, 15.830496], [2.745, 2.7441, 7.915248], [2.745, 2.7432, 15.830496], [0.0, 5.48955, 3.957624], [0.0, 5.48865, 11.872872], [0.0, 5.48775, 19.78812], [2.745, 2.74455, 3.957624], [2.745, 2.74365, 11.872872], [2.745, 2.74275, 19.78812], [2.744922, 5.489775, 1.978812], [2.744922, 5.488875, 9.89406], [2.744922, 5.487975, 17.809308], [0.000635, 2.744775, 1.978812], [0.000635, 2.743875, 9.89406], [0.000635, 2.742975, 17.809308], [2.745078, 5.489325, 5.936436], [2.745078, 5.488425, 13.851684], [5.489365, 2.744325, 5.936436], [5.489365, 2.743425, 13.851684], [5.489365, 2.742525, 21.766932], [1.259655, 1.482753, 23.729249], [1.259655, 1.482264, 31.584761], [1.259655, 1.481775, 39.440273], [4.004655, 1.257051, 23.732371], [4.004655, 1.256562, 31.587883], [4.004655, 1.256073, 39.443395], [4.004655, 1.259649, 0.001561], [1.485345, 4.227753, 23.729249], [1.485345, 4.227264, 31.584761], [1.485345, 4.226775, 39.440273], [4.230345, 4.002051, 23.732371], [4.230345, 4.001562, 31.587883], [4.230345, 4.001073, 39.443395], [4.230345, 4.004649, 0.001561], [0.002212, 5.48728, 25.694688], [0.002212, 5.486791, 33.5502], [0.002212, 5.486302, 41.405712], [2.742788, 2.74228, 25.694688], [2.742788, 2.741791, 33.5502], [2.742788, 2.741302, 41.405712], [1.485345, 1.256807, 27.660127], [1.485345, 1.256318, 35.515639], [1.485345, 1.255829, 43.371151], [4.230345, 1.482509, 27.657005], [4.230345, 1.48202, 35.512517], [4.230345, 1.481531, 43.368029], [1.259655, 4.001807, 27.660127], [1.259655, 4.001318, 35.515639], [1.259655, 4.000829, 43.371151], [4.004655, 4.227509, 27.657005], [4.004655, 4.22702, 35.512517], [4.004655, 4.226531, 43.368029], [5.487788, 5.487525, 21.766932], [5.487788, 5.487036, 29.622444], [5.487788, 5.486547, 37.477956], [5.487788, 5.486058, 45.333468], [2.747212, 2.742036, 29.622444], [2.747212, 2.741547, 37.477956], [2.747212, 2.741058, 45.333468], [0.0, 5.487402, 23.73081], [0.0, 5.486913, 31.586322], [0.0, 5.486424, 39.441834], [2.745, 2.742402, 23.73081], [2.745, 2.741913, 31.586322], [2.745, 2.741424, 39.441834], [2.745, 2.745, 0.0], [0.0, 5.487158, 27.658566], [0.0, 5.486669, 35.514078], [0.0, 5.48618, 43.36959], [2.745, 2.742158, 27.658566], [2.745, 2.741669, 35.514078], [2.745, 2.74118, 43.36959], [2.744827, 5.48728, 25.694688], [2.744827, 5.486791, 33.5502], [2.744827, 5.486302, 41.405712], [0.000173, 2.74228, 25.694688], [0.000173, 2.741791, 33.5502], [0.000173, 2.741302, 41.405712], [2.745173, 5.487525, 21.766932], [2.745173, 5.487036, 29.622444], [2.745173, 5.486547, 37.477956], [2.745173, 5.486058, 45.333468], [5.489827, 2.742036, 29.622444], [5.489827, 2.741547, 37.477956], [5.489827, 2.741058, 45.333468]]}, "structure_after_relaxing_A": {"symbols": ["O", "O", "O", "O", "O", "O", "O", "O", "O", "O", "O", "O", "O", "O", "O", "O", "O", "O", "O", "O", "O", "O", "O", "O", "O", "O", "O", "O", "O", "O", "O", "O", "O", "Ti", "Ti", "Ti", "Ti", "Ti", "Ti", "Ti", "Ti", "Ti", "Ti", "Ti", "Sr", "Sr", "Sr", "Pb", "Pb", "Pb", "Sr", "Sr", "Pb", "Pb", "Pb", "O", "O", "O", "O", "O", "O", "O", "O", "O", "O", "O", "O", "O", "O", "O", "O", "O", "O", "O", "O", "O", "O", "O", "O", "O", "O", "O", "O", "O", "O", "O", "O", "O", "O", "O", "O", "O", "O", "O", "Ti", "Ti", "Ti", "Ti", "Ti", "Ti", "Ti", "Ti", "Ti", "Ti", "Ti", "Ti", "Ti", "Sr", "Sr", "Sr", "Sr", "Sr", "Sr", "Sr", "Sr", "Sr", "Sr", "Sr", "Sr", "Sr"], "cell": [[5.49, 0.0, 0.0], [0.0, 5.49, 0.0], [0.0, -0.004064, 47.297346]], "positions": [[1.266634, 1.475292, 47.281021], [1.27034, 1.473784, 7.912689], [1.26905, 1.474313, 15.827215], [3.986605, 1.240692, 7.917461], [3.984788, 1.238083, 15.830852], [1.496531, 4.236001, 47.285189], [1.503395, 4.247508, 7.913035], [1.50514, 4.248446, 15.827203], [4.21966, 4.014416, 7.917807], [4.221054, 4.012299, 15.831341], [0.002103, 5.490451, 1.979721], [0.003117, 5.488875, 9.89406], [0.002294, 5.488355, 17.805954], [2.744654, 2.743941, 1.97972], [2.740914, 2.743875, 9.89406], [2.742205, 2.743321, 17.805953], [1.505735, 1.238692, 3.957841], [1.503395, 1.240242, 11.875085], [1.50233, 1.240956, 19.785756], [4.221146, 1.4754, 3.956394], [4.21966, 1.473334, 11.870313], [4.216793, 1.469994, 19.781919], [1.269267, 4.01351, 3.958456], [1.27034, 4.013966, 11.875431], [1.273253, 4.016445, 19.784896], [3.984411, 4.250024, 3.954453], [3.986605, 4.247058, 11.870659], [3.987789, 4.245506, 19.783225], [5.487412, 5.488795, 5.936502], [5.486883, 5.488425, 13.851684], [2.747945, 2.744484, 5.936501], [2.749086, 2.743425, 13.851684], [2.747418, 2.743143, 21.759864], [-0.000783, -0.001137, -0.000475], [0.0, 5.4891, 7.915248], [-6.3e-05, 5.48832, 15.828715], [2.745, 2.7441, 7.915248], [2.745128, 2.743308, 15.828714], [0.000131, 5.489179, 3.957245], [0.0, 5.48865, 11.872872], [7.8e-05, 5.488258, 19.782558], [2.744999, 2.744507, 3.957243], [2.745, 2.74365, 11.872872], [2.744942, 2.743228, 19.782559], [2.74401, 5.489373, 1.974665], [2.744922, 5.488875, 9.89406], [2.744998, 5.488219, 17.807363], [-0.002262, 2.743247, 1.978678], [0.000635, 2.743875, 9.89406], [0.000664, 2.743206, 17.807664], [2.744864, 5.489296, 5.936215], [2.745078, 5.488425, 13.851684], [5.489454, 2.744365, 5.935965], [5.489365, 2.743425, 13.851684], [5.489285, 2.743216, 21.765351], [1.264183, 1.478965, 23.750046], [1.259655, 1.482264, 31.584761], [1.258878, 1.482771, 39.440181], [3.995373, 1.248122, 23.748983], [4.004655, 1.256562, 31.587883], [4.003829, 1.254972, 39.442736], [3.996836, 1.250354, -0.011533], [1.495192, 4.237936, 23.747068], [1.485345, 4.227264, 31.584761], [1.486603, 4.227744, 39.440389], [4.226269, 4.006894, 23.752305], [4.230345, 4.001562, 31.587883], [4.231646, 4.000005, 39.442821], [4.226675, 4.009309, -0.013479], [0.001558, 5.487695, 25.698863], [0.002212, 5.486791, 33.5502], [0.002083, 5.486495, 41.405429], [2.743562, 2.742568, 25.698854], [2.742788, 2.741791, 33.5502], [2.744088, 2.741034, 41.405429], [1.484918, 1.257451, 27.664256], [1.485345, 1.256318, 35.515639], [1.486241, 1.255639, 43.369027], [4.230107, 1.482418, 27.660617], [4.230345, 1.48202, 35.512517], [4.231561, 1.48187, 43.368411], [1.25997, 4.002282, 27.662821], [1.259655, 4.001318, 35.515639], [1.259971, 4.000279, 43.369661], [4.005135, 4.22723, 27.661931], [4.004655, 4.22702, 35.512517], [4.00534, 4.226539, 43.366754], [5.488467, 5.488101, 21.759863], [5.488124, 5.487052, 29.624207], [5.487788, 5.486547, 37.477956], [5.490002, 5.485475, 45.333701], [2.746894, 2.742104, 29.624204], [2.747212, 2.741547, 37.477956], [2.747268, 2.741541, 45.333704], [0.000135, 5.487963, 23.735936], [0.0, 5.486913, 31.586322], [0.000214, 5.486412, 39.441517], [2.745108, 2.742959, 23.735931], [2.745, 2.741913, 31.586322], [2.745279, 2.741368, 39.441519], [2.743629, 2.744573, -0.000479], [4e-06, 5.48734, 27.661548], [0.0, 5.486669, 35.514078], [0.000818, 5.485976, 43.369035], [2.745052, 2.742333, 27.661543], [2.745, 2.741669, 35.514078], [2.74577, 2.741222, 43.369039], [2.745058, 5.487687, 25.704773], [2.744827, 5.486791, 33.5502], [2.745453, 5.486193, 41.404856], [9.4e-05, 2.742651, 25.699201], [0.000173, 2.741791, 33.5502], [0.00051, 2.741182, 41.405373], [2.745046, 5.488106, 21.76134], [2.745037, 5.487113, 29.624956], [2.745173, 5.486547, 37.477956], [2.744876, 5.485901, 45.329134], [5.489987, 2.742141, 29.624522], [5.489827, 2.741547, 37.477956], [5.489689, 2.740293, 45.333395]]}}, "run_times": ["r²SCAN relaxation of a strained layer in the DFT code, 4 runs (20 atoms): 39 to 68 s each on 16 vCPUs (Intel Xeon).", "r²SCAN bands and permittivity of a strained layer in the DFT code, 2 runs (20 atoms): 55 to 224 s each on 16 vCPUs (AMD EPYC, Intel Xeon).", "r²SCAN, HSE06, dielectric-dependent hybrid and spin–orbit levels of a strained layer in the DFT code, 2 runs (20 atoms): 132 to 241 s each on 16 vCPUs (Intel Xeon).", "r²SCAN relaxation of the superlattice (120 atoms): 94 s on 16 vCPUs (AMD EPYC)."]}